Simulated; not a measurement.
{"formula": "Cu2Mg3(AsO4)3", "space_group": "C2/c", "property": "band gap and magnetic moments under pressure", "method": {"name": "r²SCAN, from cells of slightly less and more volume with the shape and atoms relaxed, at 0 K", "program": "dft", "known_error": "In our tests of r²SCAN on nine mostly stiff crystals without moments, the gap's dE/d ln V was on average 1.0 eV from the measured one and its dE/dP 7 meV per GPa, though a soft crystal's error per GPa can be many times that, and those tests say nothing of a magnet's slopes."}, "notes": ["The remaining notes are on the crystal's structure and ground state.", "r²SCAN can choose the wrong magnetic order, or give one to a crystal that really has none."], "caution": "The crystal's structure or ground state is in some doubt; see the notes after the results.", "structure": {"cell": {"a": 11.907, "b": 12.88, "c": 6.711, "beta": 112.84}, "sites": [["Cu", "4a", 0, 0, 0], ["Cu", "4e", 0, 0.4977, 0.25], ["Mg", "4e", 0, 0.7419, 0.25], ["Mg", "8f", 0.2126, 0.1573, 0.6192], ["As", "4e", 0, 0.2889, 0.25], ["As", "8f", 0.2321, 0.1177, 0.1228], ["O", "8f", 0.0363, 0.2197, 0.4782], ["O", "8f", 0.1075, 0.3819, 0.2668], ["O", "8f", 0.1155, 0.3911, 0.8158], ["O", "8f", 0.162, 0.1728, 0.8787], ["O", "8f", 0.1695, 0.0022, 0.6109], ["O", "8f", 0.2151, 0.1891, 0.3188]], "relaxed_in": "r²SCAN", "starting_structure": "a calculated one from the Materials Project"}, "values": {"gap_slope_with_pressure_meV_per_GPa": 16.9, "gap_slope_with_log_volume_eV": -1.97, "least_direct_gap_slope_with_log_volume_eV": -1.99, "log_moment_slope_with_log_volume": 0.01, "hydrostatic_bulk_modulus_GPa": 116}, "ground_state": {"method": "r²SCAN", "program": "dft", "energy_above_hull_meV_per_atom": 0, "band_gap_eV": 0.46, "magnetic_order": "antiferromagnetic", "kind_of_order_is_decided_in_this_method": false}, "notes_on_the_results": {"notes": ["With 2% less and more volume (steps of 0.02 in ln V), and the shape and atoms relaxed, in the same magnetic order, the pressure changes by +2.44 and −2.22 GPa, which is a bulk modulus of 116 GPa. Each 1% of volume changes a by 0.27%, b by 0.35% and c by 0.43%, and the angles too.", "The r²SCAN gap changes by +39 meV when squeezed and by −40 meV when stretched, so dE/d ln V is −1.97 eV and dE/dP is 16.9 meV per GPa.", "The least direct gap changes by +39 meV when squeezed and by −41 meV when stretched, so its dE/d ln V is −1.99 eV and its dE/dP is 17.1 meV per GPa.", "The integral of the spin density's size, which is 0.06 μB per atom, changes by −0.02% when squeezed and by +0.02% when stretched, so d ln m/d ln V is 0.01.", "The remaining notes are on the crystal's structure and ground state.", "The magnetic order is undecided, since the lowest states are too close to rank with confidence.", "Without a U, the gap in r²SCAN of a compound with moments on an open d shell can be several times too narrow."]}, "run_times": {"this_property": ["r²SCAN relaxation in a fixed cell, 7 runs (40 atoms, 90 k-points, spin-polarised): from 3.4 min (3 steps) to 8.3 min (5 steps) on 16 vCPUs (Intel Xeon), summing to 39 min.", "r²SCAN single point with band energies, 3 runs (40 atoms, 90 k-points, bands at 51 k-points, spin-polarised): 87 s to 3.8 min each on 16 vCPUs (Intel Xeon), summing to 8.6 min.", "Together these used 13 vCPU-hours."]}}